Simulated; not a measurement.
{"formula": "CaBe2(PO4)2", "space_group": "P2_1/c", "property": "electric field gradients and quadrupole couplings", "method": {"name": "r²SCAN", "program": "dft", "known_error": "In our tests on 74 crystals, 83 quadrupole couplings of various elements lay typically 10% from the measured ones, and within 25% four times in five, though small ones can be far off."}, "notes": ["The gradients are for atoms at rest. Vzz is the tensor's principal value of largest size. A coupling is the size of eQVzz/h, for the isotope's tabulated quadrupole moment Q (Stone, IAEA, INDC(NDS)-0833, 2021). A site's number counts its element's sites in the structure's order.", "The remaining notes are on the crystal's structure and ground state.", "The gap in r²SCAN is typically 20 to 30% too narrow, by our tests."], "structure": {"cell": {"a": 7.798, "b": 8.796, "c": 8.296, "beta": 90.42}, "sites": [["Ca", "4e", 0.244, 0.086, 0.3856], ["Be", "4e", 0.0698, 0.0781, 0.7667], ["Be", "4e", 0.4292, 0.6946, 0.4447], ["P", "4e", 0.0609, 0.6974, 0.4412], ["P", "4e", 0.4395, 0.0822, 0.7619], ["O", "4e", 0.0031, 0.0887, 0.1926], ["O", "4e", 0.0569, 0.637, 0.8779], ["O", "4e", 0.0688, 0.1902, 0.92], ["O", "4e", 0.2392, 0.6541, 0.4987], ["O", "4e", 0.2589, 0.079, 0.6838], ["O", "4e", 0.4359, 0.193, 0.9039], ["O", "4e", 0.4364, 0.633, 0.8717], ["O", "4e", 0.4951, 0.0746, 0.188]], "relaxed_in": "r²SCAN", "starting_structure": "a measured one from the Crystallography Open Database"}, "values": {"sites": {"Ca": {"Vzz_1e21_V_per_m2": 2.33, "asymmetry": 0.77, "isotope": "43Ca", "quadrupole_coupling_size_MHz": 2.3, "highest_NQR_line_MHz": 0.462}, "Be1": {"Vzz_1e21_V_per_m2": 0.09, "asymmetry": 0.26, "isotope": "9Be", "quadrupole_coupling_size_MHz": 0.115, "highest_NQR_line_MHz": 0.058}, "Be2": {"Vzz_1e21_V_per_m2": -0.091, "asymmetry": 0.27, "isotope": "9Be", "quadrupole_coupling_size_MHz": 0.117, "highest_NQR_line_MHz": 0.059}, "P1": {"Vzz_1e21_V_per_m2": -1.21, "asymmetry": 0.25}, "P2": {"Vzz_1e21_V_per_m2": 0.83, "asymmetry": 0.26}, "O1": {"Vzz_1e21_V_per_m2": 9.57, "asymmetry": 0.43, "Vzz_axis": "towards a neighbouring P", "isotope": "17O", "quadrupole_coupling_size_MHz": 5.92, "highest_NQR_line_MHz": 1.72}, "O2": {"Vzz_1e21_V_per_m2": 9.3, "asymmetry": 0.35, "Vzz_axis": "towards a neighbouring P", "isotope": "17O", "quadrupole_coupling_size_MHz": 5.76, "highest_NQR_line_MHz": 1.69}, "O3": {"Vzz_1e21_V_per_m2": 9.54, "asymmetry": 0.5, "Vzz_axis": "towards a neighbouring P", "isotope": "17O", "quadrupole_coupling_size_MHz": 5.91, "highest_NQR_line_MHz": 1.7}, "O4": {"Vzz_1e21_V_per_m2": 9.58, "asymmetry": 0.17, "Vzz_axis": "towards a neighbouring P", "isotope": "17O", "quadrupole_coupling_size_MHz": 5.93, "highest_NQR_line_MHz": 1.77}, "O5": {"Vzz_1e21_V_per_m2": 8.7, "asymmetry": 0.29, "Vzz_axis": "towards a neighbouring P", "isotope": "17O", "quadrupole_coupling_size_MHz": 5.38, "highest_NQR_line_MHz": 1.59}, "O6": {"Vzz_1e21_V_per_m2": 9.32, "asymmetry": 0.44, "Vzz_axis": "towards a neighbouring P", "isotope": "17O", "quadrupole_coupling_size_MHz": 5.77, "highest_NQR_line_MHz": 1.67}, "O7": {"Vzz_1e21_V_per_m2": 8.49, "asymmetry": 0.44, "Vzz_axis": "towards a neighbouring P", "isotope": "17O", "quadrupole_coupling_size_MHz": 5.25, "highest_NQR_line_MHz": 1.52}, "O8": {"Vzz_1e21_V_per_m2": 8.97, "asymmetry": 0.46, "Vzz_axis": "towards a neighbouring P", "isotope": "17O", "quadrupole_coupling_size_MHz": 5.55, "highest_NQR_line_MHz": 1.6}}}, "ground_state": {"method": "r²SCAN", "program": "dft", "energy_above_hull_meV_per_atom": 0, "magnetic_order": "none"}, "notes_on_the_results": {"notes": ["By Löwdin's projections, O1's p orbital along the axis of Vzz holds 1.53 electrons, and the two across it 1.78 each on average; O3's p orbital along the axis of Vzz holds 1.53 electrons, and the two across it 1.78 each on average; O4's p orbital along the axis of Vzz holds 1.53 electrons, and the two across it 1.78 each on average. These counts move charge from anions to cations, so they compare only between sites with like neighbours, and to about 0.03 electron. In our tests such counts followed large changes of a gradient, but not always those of about 10%."]}, "run_times": {"this_property": ["r²SCAN single point with electric field gradients (52 atoms, 72 k-points): 20 s on 16 vCPUs (AMD EPYC).", "r²SCAN single point (52 atoms, 72 k-points): 42 s on 16 vCPUs (AMD EPYC).", "Together these used 17 vCPU-minutes."]}}